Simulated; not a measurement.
{"formula": "Ca4Ti4O11", "space_group": "P1", "property": "surface energy and work function", "of": {"face": "(1 0 0)", "terminations": ["O, with O at 0.67 Å and Ca2Ti2 at 1.12 Å beneath it as cut", "2 O, with O at 0.69 Å beneath it as cut"]}, "method": {"name": "r²SCAN on a slab", "program": "dft", "known_error": "In our r²SCAN tests on four faces of Fe and Ni, work functions were 0.25 to 1.0 eV too low, and Fe's mean surface energy matched measurement; other magnets' are untested."}, "notes": ["The slab was started in the crystal's magnetic order, and no other was tried at the face.", "The surface stress is rough: in our test on one face of a metal, it went from 0.8 to 1.9 N/m with the mesh and the thickness.", "The slab's two sides differ, so its energy and stress are their means, and any pair of numbers is in the order of the terminations.", "The slab's atoms weren't shaken in DFT, so any distortion that orders the orbitals at the face may have been missed. In our tests with a U on six faces whose ions have a choice of orbitals, shaking lowered two surface energies, by 12 and 23%.", "The slab is bare and stoichiometric. A learned potential (PET-OMat) chose its cut and starting positions, from which r²SCAN relaxed it, with its middle held. A reconstruction may have been missed, and no other thickness was tried.", "The remaining notes are on the crystal's structure and ground state.", "Without a U, r²SCAN can turn an insulating oxide or halide with moments into a metal.", "r²SCAN can give a metal moments that are too large, or that the real one lacks, and can choose the wrong order."], "caution": "Some of these results are doubtful; see the notes after them.", "values": {"mean_surface_energy_J_per_m2": 1.11, "work_function_eV": [2.84, 3.14], "mean_tensile_surface_stress_averaged_over_directions_N_per_m": 0.8, "outer_atoms_move_out_from_slab_middle_A": [{"O": -0.11}, {"O": -0.24}]}, "structure": {"cell": {"a": 5.387, "b": 5.472, "c": 7.652, "alpha": 89.98, "beta": 89.75, "gamma": 90.18}, "sites": [["Ca", "1a", 0, 0, 0], ["Ca", "1a", 0.0021, 0.0762, 0.4858], ["Ca", "1a", 0.5005, 0.5905, 0.484], ["Ca", "1a", 0.5144, 0.4963, 0.0123], ["Ti", "1a", 0.008, 0.539, 0.2442], ["Ti", "1a", 0.5025, 0.0435, 0.2461], ["Ti", "1a", 0.5128, 0.0232, 0.7502], ["Ti", "1a", 0.9872, 0.5487, 0.7471], ["O", "1a", 0.0828, 0.5545, 0.9921], ["O", "1a", 0.2075, 0.8318, 0.7051], ["O", "1a", 0.2145, 0.8316, 0.2813], ["O", "1a", 0.3001, 0.3348, 0.2855], ["O", "1a", 0.4246, 0.0689, 0.9927], ["O", "1a", 0.5699, 0.0299, 0.4992], ["O", "1a", 0.6983, 0.7375, 0.7893], ["O", "1a", 0.7149, 0.7524, 0.2127], ["O", "1a", 0.7966, 0.2444, 0.7829], ["O", "1a", 0.7976, 0.2504, 0.2073], ["O", "1a", 0.9389, 0.5162, 0.4986]], "relaxed_in": "r²SCAN", "starting_structure": "a calculated one from the Open Quantum Materials Database", "slab": {"atoms": 38, "thickness_A": 10.8, "surface_cell": {"a": 5.47, "b": 7.65, "gamma": 90.0}}}, "ground_state": {"method": "r²SCAN", "program": "dft", "energy_above_hull_meV_per_atom": 56, "magnetic_order": "ferromagnetic"}, "notes_on_the_results": {"notes": ["The cut breaks 11.9 Ca–O (2.32 to 2.66 Å) and 7.2 Ti–O (1.95 to 1.98 Å) bonds per nm², besides 4.8 Ca–O (3.05 to 3.07 Å) contacts, for the two new faces together.", "In r²SCAN+U (U = 1.4 eV on Ti) the crystal has a gap of 0.21 eV. Here it's relaxed and cut without the U, which our slabs keep only for closed shells, or for magnets with a clear gap. The slab's d or f electrons may still have settled in other orbitals than the crystal's, which isn't checked directly.", "Another cut of this face gives 1.13 J/m², as the mean of its two sides."]}, "run_times": {"this_property": ["The learned potential PET-OMat, first guess at the structure, which DFT may not use (19 atoms): 11 s on 4 vCPUs (AMD EPYC).", "The learned potential PET-OMat, screening and relaxations of candidate slabs, 3 runs (at most 96 atoms): from 3.0 min (1 face) to 7.1 min (15 faces) on 16 vCPUs (AMD EPYC), summing to 14 min.", "r²SCAN relaxation in a fixed cell, 4 runs (38 atoms, spin-polarised, cell with vacuum): from 2.9 min (49 k-points, 6 steps) to 5.4 min (35 k-points, 10 steps) on 16 vCPUs (AMD EPYC), summing to 15 min.", "r²SCAN single point, 6 runs (spin-polarised): from 2.5 min (19 atoms, 990 k-points) to 5.2 min (38 atoms, 80 k-points, cell with vacuum) on 16 vCPUs (AMD EPYC), summing to 25 min.", "r²SCAN single point (19 atoms, 1,056 k-points, spin-polarised): 12 s on one H100 GPU.", "Together these used 14 vCPU-hours and 12 s of an H100.", "These runs were for 4 cuts of its faces together."]}}